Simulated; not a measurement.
{"formula": "C14H19NO3", "space_group": "Cc", "property": "orbital make-up of the electronic states", "method": {"name": "r²SCAN+rVV10, with Löwdin's projections of the states", "program": "our DFT code", "known_error": "In our tests on 61 crystals, our DFT code and VASP agreed within 0.05 eV on a centre and 1 point on a share nine times in ten, but another choice of orbitals often changes a share by 10 to 60% of itself, and typically moves a centre by 0.1 eV, or by 0.3 for an early metal's d and 0.7 for a metal's p."}, "notes": ["Our DFT code projects the states on free atoms' orbitals, made orthogonal by Löwdin's method, and our own script averages over energy, so counts and shares are approximate.", "A shell's centre is the mean energy of the middle 80% of its filled states, over all its element's atoms, and its marks are the means around their 10% and 90% points. Its count includes its share of the bonds, so a formally empty shell has one too.", "Energies are from the valence-band top, and states are counted down to −12 eV. A shell may have gaps between its marks, so its centre is a mean and needn't be a level. Weight in a distant band can pull a mark far out, and the centre too.", "The shares of the highest filled and the lowest empty state are means over any states that are degenerate with them. Those within 0.3 eV can differ, since a flatter band nearby can outweigh that state.", "The rest of the states lies in shells that aren't named, such as most elements' outer s, or in no orbital, as between the atoms.", "The remaining notes are on the crystal's structure and ground state.", "In a crystal of molecules, the gap in r²SCAN+rVV10 was typically 35 to 45% narrower than by G₀W₀ in our tests."], "caution": "Some of these results are doubtful; see the notes after them.", "values": {"filled_shells": {"C 2p": {"electrons_per_atom": 2.8, "centre_eV": -5.02, "lower_mark_eV": -9.3, "upper_mark_eV": -1.7}, "H 1s": {"electrons_per_atom": 0.7, "centre_eV": -5.43, "lower_mark_eV": -10.0, "upper_mark_eV": -2.4}, "O 2p": {"electrons_per_atom": 4.5, "centre_eV": -4.26, "lower_mark_eV": -8.6, "upper_mark_eV": -0.9}, "N 2p": {"electrons_per_atom": 3.8, "centre_eV": -5.51, "lower_mark_eV": -10.2, "upper_mark_eV": -0.9}}, "shares_within_0.3_eV_of_the_valence_band_top_percent": {"C 2p": 61, "O 2p": 31, "N 2p": 5, "H 1s": 2, "the rest": 2}, "shares_within_0.3_eV_of_the_conduction_band_bottom_percent": {"C 2p": 71, "O 2p": 12, "N 2p": 9, "H 1s": 3, "the rest": 5}, "shares_of_the_highest_filled_state_percent": {"C 2p": 57, "O 2p": 32, "N 2p": 6, "H 1s": 2, "the rest": 2}, "shares_of_the_lowest_empty_state_percent": {"C 2p": 70, "O 2p": 12, "N 2p": 9, "H 1s": 3, "the rest": 6}}, "structure": {"cell": {"a": 10.802, "b": 15.234, "c": 7.873, "beta": 108.15}, "sites": [["C", "4a", 0, 0.0228, 0], ["C", "4a", 0.0238, 0.4602, 0.6084], ["C", "4a", 0.0388, 0.2939, 0.4273], ["C", "4a", 0.0609, 0.2007, 0.9854], ["C", "4a", 0.1026, 0.0597, 0.1348], ["C", "4a", 0.1327, 0.1486, 0.1304], ["C", "4a", 0.1512, 0.4301, 0.5805], ["C", "4a", 0.1573, 0.3302, 0.5727], ["C", "4a", 0.2964, 0.1432, 0.4122], ["C", "4a", 0.3131, 0.4563, 0.2097], ["C", "4a", 0.4056, 0.076, 0.9631], ["C", "4a", 0.4254, 0.425, 0.36], ["C", "4a", 0.4114, 0.1758, 0.9536], ["C", "4a", 0.4584, 0.3367, 0.3543], ["H", "4a", 0.0224, 0.468, 0.1117], ["H", "4a", 0.023, 0.4363, 0.7396], ["H", "4a", 0.0425, 0.3158, 0.2961], ["H", "4a", 0.0427, 0.2221, 0.4258], ["H", "4a", 0.1586, 0.0188, 0.2442], ["H", "4a", 0.1566, 0.4575, 0.4548], ["H", "4a", 0.167, 0.3081, 0.0523], ["H", "4a", 0.1592, 0.3035, 0.7028], ["H", "4a", 0.2286, 0.1149, 0.4757], ["H", "4a", 0.2477, 0.311, 0.5478], ["H", "4a", 0.2841, 0.4353, 0.8437], ["H", "4a", 0.3158, 0.0556, 0.9885], ["H", "4a", 0.3542, 0.0912, 0.3786], ["H", "4a", 0.328, 0.2008, 0.8461], ["H", "4a", 0.3611, 0.1896, 0.5016], ["H", "4a", 0.4027, 0.0483, 0.8332], ["H", "4a", 0.4013, 0.2962, 0.2455], ["H", "4a", 0.4037, 0.2028, 0.0785], ["H", "4a", 0.4801, 0.4534, 0.0063], ["O", "4a", 0.0845, 0.2869, 0.9707], ["O", "4a", 0.2278, 0.1914, 0.2564], ["O", "4a", 0.268, 0.4087, 0.0749], ["N", "4a", 0.2635, 0.4641, 0.7212]], "relaxed_in": "r²SCAN+rVV10", "starting_structure": "a measured one from the Crystallography Open Database"}, "ground_state": {"method": "r²SCAN+rVV10", "program": "our DFT code", "energy_above_hull_meV_per_atom": 135, "magnetic_order": "none"}, "notes_on_the_results": {"notes": ["What a shell has below the lowest energy that is counted, as in the 2s bands of N, O and F, is left out, so its count can be short. That limit may run through a band here, so the marks and centres of H 1s and N 2p may depend on it.", "The remaining notes are on the crystal's structure and ground state.", "Its volume ends 6% smaller than in the measured structure from which it began. The calculation leaves out thermal and zero-point expansion."]}, "run_times": {"this_property": ["Our DFT code, r²SCAN+rVV10 single point with density of states (74 atoms, 36 k-points, 392-point k-mesh for the density of states): 6.2 min on 16 vCPUs (Intel Xeon)."]}}